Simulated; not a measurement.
{"property": "capture of carriers at a defect's level", "host": "wurtzite GaN", "formula": "GaN", "space_group": "P6_3mc", "defect": "As on a site of N next to Mn on a site of Ga", "symbol": "As_N–Mn_Ga", "level": "(+2/+1)", "series": ["Capture at the levels of As_N–Mn_Ga in wurtzite GaN", "Capture at the (+2/+1) level of As_N in wurtzite GaN, alone and with a neighbouring defect", "Capture at the (+2/+1) level of Mn_Ga in wurtzite GaN, alone and with a neighbouring defect"], "method": "Every value is calculated by DFT, and not measured, in our plane-wave PAW DFT code. Each is under its method's name: the screened hybrid HSE06; DD-r²SCAN, which is r²SCAN with a share of 1/ε∞ = 0.184 of unscreened exact exchange; the middle-range hybrid HISS; or plain r²SCAN, whose gap is too narrow. The cell has 156 sites, on r²SCAN's lattice, with one mean-value k-point and smooth cutoffs centred on 480 eV (HSE06 and HISS) and 510 eV (DD-r²SCAN and r²SCAN). Each charge's start came from a search of many sites, shapes and spins in r²SCAN and HSE06, on an earlier build. HSE06 relaxed those starts. To find two states that a downhill path joins, one charge's structure is then given the other charge and relaxed. Each method relaxed both states at those spins, and followed each along the line through the minima, with closed shells kept unpolarised. Lower electronic states were searched for at both minima's structures, and not at the other points. The points take a looser SCF tolerance than the default, which moved a test's energy by under 0.2 meV. Where the carrier leaves its orbital on the defect, the difference of the two curves is extended as a straight line. Levels have Kumagai and Oba's correction (Phys. Rev. B 89, 195205), and count from that method's own band edges. The ions beyond the cell are added, as a second vibration that a point charge displaces, to the relaxation energies, Huang–Rhys factors, light, barriers and cross-sections. Cross-sections follow Alkauskas, Yan and Van de Walle (Phys. Rev. B 90, 075202), on each method's anharmonic curves. All take HSE06's electron–phonon coupling with the bands within 26 meV of the edge, uncorrected for the cell's charge, and a point charge's Sommerfeld factor at HSE06's harmonic mean mass. That analysis is by our own code. There is no spin–orbit coupling, dispersion term, vibrational entropy or narrowing of the gap by vibrations.", "lab_check": {"result": "This kind missed most of the marks that were set before it was compared with measurements. Only its levels passed. The figures are HSE06's, mostly for Si, Ge and GaN, and no gate oxide or silicon nitride was checked.", "levels": "Passed in HSE06 and DD-r²SCAN, and missed in the other two. 55 of 57 were found, and missed by 0.13 eV on average (10% of the gap), and by up to 0.67. DD-r²SCAN's missed by 0.13, HISS's by 0.18 and r²SCAN's by 0.28. Differences within a host missed by 0.14 eV, which is 90% of their mean size, though those over 0.2 eV had the right sign in 93% of pairs. The only three in oxides (Ga₂O₃ and ZnO) were all about 0.4 eV too shallow (34 to 71% of their depth). HSE06's gaps of GaN and AlN are 8% too narrow, and the other hybrids' 5 to 16% too wide. Oxides' gaps may be further off.", "relaxation_energies": "Missed. 20 were too large by 0.17 eV on average (53% of the measured mean), as an offset and not a factor, and the other hybrids' were larger still. In GaN about 0.07 eV of that comes from how the measured ones are defined. Changes within a host were good to 28%, and those over 0.1 eV had the right sign in 96% of pairs. Ten phonon energies were 37% too low, largely as they leave out the ions beyond the cell.", "light": "Missed. All 16 energies were too low, by 0.45 eV on average (17%; DD-r²SCAN's missed by 12% and HISS's by 11%) and by up to 1.3 in ZnO, though changes over 0.2 eV within a host all had the right sign. Ten widths in GaN were within 11% on average, but their order was unreliable.", "cross_sections": "Missed badly. 30 of 44 got a value. The 16 that release under three times their relaxation energy were off by a median factor of 10, and by up to 10⁵. The other 14 were off by a median factor of about 6,000, and by up to 10¹⁰ or more, nearly all too low, as were all 7 at attractive centres.", "barriers": "Missed. The cross-sections' own had a value for only 11, which missed by 0.02 eV on average, or as much as their size. Of the 16 classical barriers on the curves, 8 were under 0.1 eV, and the rest were 0.12 to 2.3 eV. So a high barrier or a small cross-section here doesn't show that the real capture is slow."}, "known_error": "A random sample, of 69 levels of 25 defects, was repeated in HSE06 in a cell about twice as large, at one k-point. In gaps over 2 eV the levels moved by 0.3% of the gap on average, the relaxation energies by 1.5% of their mean and the barriers by 5% of theirs. In narrower gaps those were 1.3%, 7% and 27%, the last mostly in a few cases. Cross-sections typically moved under twofold, but at worst by over 10⁵ (in Ge). By the later, fuller set of those repeats, about one in nine distances between the minima, and one in seven Huang–Rhys factors, moved by 10% or more. Searching 26 crossings in all coordinates changed their barriers by about 20% of their mean, and lowered 5 by over 0.1 eV. In a small cell, VASP's HSE06 repeated 172 sums of the two relaxation energies to 0.3% of their mean in the wider gaps, and to 0.5% in the narrower. In one more it ended in another electronic state, and was 55% higher. A barrier that rests on an extended curve is rough. Searching 61 defects again, with three times the random moves, found a lower state at 7 of their 183 stable charges (4%).", "definitions": "Q is the mass-weighted distance along the straight line from the higher charge's minimum (x = 0) to the lower's (x = 1). A charge's relaxation energy is its energy at the other's structure above its own minimum. Its phonon energy is from the cell's curvature along Q about that minimum, and its Huang–Rhys factor counts the phonons in its relaxation. A barrier on the curves is the least classical energy at which the two states meet, with the carrier at its band's edge. Tunnelling or a crossing off the line can make a real activation energy far lower, and a repulsive centre's field adds to it. Marcus's is (released − λ)²/4λ, for the mean relaxation energy λ, where the two are within twofold. A capture is inverted if it releases more than the final charge's relaxation energy. Light's energies are vertical ones, between the level and that band's edge. They're given where they lie in the gap and both charges keep the carrier on the defect, and don't show that it glows. A width is at half height, for a Gaussian. It takes one vibration along the line for all those in the cell, and so is narrower than they would give wherever soft and stiff ones both take part. A cross-section is for direct capture by many phonons alone, into one final structure, and is the coefficient over √(3kT/m), with the density-of-states mass. It leaves out capture through excited or hydrogen-like states, other vibrations, Auger capture and light, so a real one can be far larger. The carrier is taken to be in its band, though many oxides trap holes by themselves. A host's atom between the sites, with an empty site beside it, has sometimes just swung aside by about 1 Å, with its bonds whole. A small v is a vacancy.", "band_gap_eV": {"HSE06": 3.21, "DD-r²SCAN": 3.69, "HISS": 4.06, "r²SCAN": 2.36}, "level_above_valence_band_eV": {"HSE06": 0.46, "DD-r²SCAN": 0.58, "HISS": 0.46, "r²SCAN": 0.39}, "distance_between_the_minima_u½Å": {"HSE06": 1.72, "DD-r²SCAN": 1.68, "HISS": 1.7, "r²SCAN": 1.63}, "longest_move_of_an_atom_Å": {"HSE06": 0.14, "DD-r²SCAN": 0.14, "HISS": 0.14, "r²SCAN": 0.13}, "part_of_each_relaxation_energy_from_ions_beyond_the_cell_eV": 0.14, "states": [{"charge": 2, "net_spin_μB": 2, "structure_in_HSE06": "One As lies on a 4-fold site of N, with 1 Mn at 2.23 Å and 3 Ga at 2.32 Å. One Mn lies 0.47 Å from a 4-fold site of Ga, with 3 N at 1.80 Å and 1 As at 2.23 Å. Those two atoms are 2.23 Å apart.", "relaxation_energy_eV": {"HSE06": 0.54, "DD-r²SCAN": 0.5, "HISS": 0.54, "r²SCAN": 0.51}, "phonon_energy_meV": {"HSE06": 37, "DD-r²SCAN": 36, "HISS": 39, "r²SCAN": 36}, "Huang_Rhys_factor": {"HSE06": 12.0, "DD-r²SCAN": 11.0, "HISS": 12.0, "r²SCAN": 12.0}}, {"charge": 1, "net_spin_μB": 3, "structure_in_HSE06": "One As lies on a 4-fold site of N, with 1 Mn at 2.28 Å and 3 Ga at 2.30 to 2.31 Å. One Mn lies 0.55 Å from a 4-fold site of Ga, with 3 N at 1.89 to 1.90 Å and 1 As at 2.28 Å. Those two atoms are 2.28 Å apart.", "relaxation_energy_eV": {"HSE06": 0.7, "DD-r²SCAN": 0.68, "HISS": 0.77, "r²SCAN": 0.59}, "phonon_energy_meV": {"HSE06": 39, "DD-r²SCAN": 39, "HISS": 41, "r²SCAN": 37}, "Huang_Rhys_factor": {"HSE06": 16.0, "DD-r²SCAN": 15.0, "HISS": 17.0, "r²SCAN": 14.0}}], "electron_capture": {"reaction": "As_N–Mn_Ga(+2) + e⁻ → As_N–Mn_Ga(+1)", "centre": "attractive", "energy_released_eV": {"HSE06": 2.75, "DD-r²SCAN": 3.11, "HISS": 3.6, "r²SCAN": 1.98}, "barrier_rests_on_an_extended_curve_in": "HSE06, DD-r²SCAN, HISS and r²SCAN", "barrier_on_the_curves_eV": {"HISS": "over 2.5"}, "Marcus's_barrier_eV": {"HSE06": 1.83, "DD-r²SCAN": "over 2.5", "HISS": "over 2.5", "r²SCAN": 0.93}, "emitted_light_eV": {"HSE06": 2.05, "DD-r²SCAN": 2.43, "HISS": 2.83, "r²SCAN": 1.39}, "its_width_at_0_K_eV": {"HSE06": 0.46, "DD-r²SCAN": 0.46, "HISS": 0.49, "r²SCAN": 0.41}, "absorbed_light_that_frees_the_carrier_eV": {"DD-r²SCAN": 3.61}, "doubts_on_the_cross_section": "In HSE06 the capture releases over three times its relaxation energy, where one vibration gives far too little, and other routes usually take over. An attractive centre often captures much faster through its hydrogen-like states.", "direct_multiphonon_cross_section_at_300_K_cm²": {"HSE06": "under 1e-24", "DD-r²SCAN": "under 1e-24", "HISS": "under 1e-24", "r²SCAN": 1.1e-23}, "in_HSE06": {"coupling_eV_per_u½Å": 0.0007, "coupling_taken_at": "As_N–Mn_Ga(+1)", "Sommerfeld_factor_at_300_K": 15.0}}, "hole_capture": {"reaction": "As_N–Mn_Ga(+1) + h⁺ → As_N–Mn_Ga(+2)", "centre": "repulsive", "energy_released_eV": {"HSE06": 0.46, "DD-r²SCAN": 0.58, "HISS": 0.46, "r²SCAN": 0.39}, "barrier_on_the_curves_eV": {"HSE06": 0.0, "DD-r²SCAN": 0.01, "HISS": 0.0, "r²SCAN": 0.01}, "Marcus's_barrier_eV": {"HSE06": 0.01, "DD-r²SCAN": 0.0, "HISS": 0.01, "r²SCAN": 0.01}, "emitted_light_eV": {"DD-r²SCAN": 0.08}, "absorbed_light_that_frees_the_carrier_eV": {"HSE06": 1.16, "DD-r²SCAN": 1.26, "HISS": 1.23, "r²SCAN": 0.98}, "direct_multiphonon_cross_section_at_300_K_cm²": {"HSE06": 1.9e-16, "DD-r²SCAN": 2e-16, "HISS": 1.8e-16, "r²SCAN": 1.3e-16}, "its_range_among_the_hybrids_in_decades": 0.0, "in_HSE06": {"coupling_eV_per_u½Å": 0.056, "coupling_taken_at": "As_N–Mn_Ga(+2)", "Sommerfeld_factor_at_300_K": 0.0056, "coefficient_at_300_K_cm³_per_s": 1.9e-09, "cross_section_cm²": {"150 K": 4.5e-17, "450 K": 3.3e-16}, "its_activation_energy_near_300_K_eV": 0.04}}, "agreement_between_methods": {"the_level_lies": {"in the gap's lower half": "HSE06, DD-r²SCAN, HISS and r²SCAN"}, "the_lower_barrier_on_the_curves_is": {"the hole's": "HSE06, DD-r²SCAN, HISS and r²SCAN"}, "the_electron's_capture_is": {"inverted": "HSE06, DD-r²SCAN, HISS and r²SCAN"}, "the_hole's_capture_is": {"not inverted": "HSE06, HISS and r²SCAN", "inverted": "DD-r²SCAN"}, "range_of_λ_among_the_hybrids_as_percent_of_its_mean": 10}, "atoms_in_HSE06": {"orbital_that_takes_the_carrier": "By Löwdin's projections at x = 0.5 and one k-point, which can make like atoms differ, it has 35% on Mn1 (mostly d), 18% on N1 (mostly p) and 17% on N2 (mostly p), and 3% on the half of the atoms that is furthest from the defect.", "bonds_and_near_distances_that_change_most_Å_from_+2_to_+1": ["N3–Mn1 1.799 → 1.896", "Ga6–N1 2.038 → 1.942", "N2–Ga4 2.037 → 1.941", "N1–Mn1 1.798 → 1.888", "N2–Mn1 1.799 → 1.889", "N3–Ga5 2.036 → 1.981"], "columns": "atom | place at x = 0, in Å from the defect's middle | move to x = 1, in Å | moments at x = 0 and 1, in μB | Bader charges likewise", "nearest_atoms": ["As1 | 0.00 0.00 1.12 | -0.01 -0.01 -0.03 | -0.09 -0.13 | -0.71 -0.78", "Mn1 | 0.00 0.00 -1.12 | -0.06 -0.04 -0.07 | 2.26 3.06 | 1.42 1.42", "Ga1 | 0.00 -2.13 2.02 | 0.01 0.01 -0.01 | 0.00 0.00 | 1.52 1.51", "Ga2 | -1.85 1.06 2.02 | 0.02 0.00 -0.02 | 0.00 0.00 | 1.52 1.51", "Ga3 | 1.85 1.06 2.03 | -0.02 -0.01 -0.01 | 0.00 0.00 | 1.52 1.51", "Ga4 | -1.59 2.80 -0.62 | -0.02 0.01 -0.01 | 0.00 0.01 | 1.70 1.70", "Ga5 | 1.59 2.80 -0.62 | -0.01 -0.03 -0.01 | 0.00 0.01 | 1.70 1.70", "Ga6 | 1.63 -2.78 -0.62 | 0.00 -0.03 -0.01 | 0.00 0.01 | 1.70 1.70"]}, "curves_in_HSE06": {"columns": "x | Q in u½Å | the cell's energy in eV above its own minimum, of As_N–Mn_Ga(+2) | of As_N–Mn_Ga(+1). Brackets mark a point that the curve leaves out, as one charge's electrons are changing their state there or before it, and a dash one that wasn't obtained.", "points": ["-2.12 | -3.64 | 2.606 | –", "-1.58 | -2.72 | 1.410 | –", "-1.06 | -1.83 | 0.616 | (2.055)", "-0.55 | -0.95 | 0.159 | 1.368", "0.00 | 0.00 | 0.000 | 0.558", "0.25 | 0.43 | 0.029 | 0.311", "0.50 | 0.86 | 0.112 | 0.137", "0.75 | 1.29 | 0.239 | 0.034", "1.00 | 1.72 | 0.398 | 0.000", "1.51 | 2.59 | 0.780 | 0.133", "2.08 | 3.58 | (1.372) | 0.586", "2.69 | 4.63 | – | 1.389", "3.35 | 5.75 | – | 2.611"]}, "host_crystal": {"primitive_cell_Å": ["3.1839 0.0000 0.0000", "-1.5920 2.7574 0.0000", "0.0000 0.0000 5.1846"], "supercell_matrix": [[3, -1, 1], [-2, -3, 2], [1, -2, -2]], "nearest_image_Å": 12.6, "means_over_directions_in_r²SCAN": {"optical_permittivity": 5.43, "static_permittivity": 9.95, "mean_longitudinal_optical_phonon_meV": 91}, "masses_of_one_band_and_valley_in_HSE06": {"electron": {"density_of_states": 0.2, "harmonic_mean": 0.2}, "hole": {"density_of_states": 1.4, "harmonic_mean": 0.51}}}, "run_times": ["HSE06 relaxation and search for lower electronic states in our DFT code, 3 runs (156 atoms): 30 to 38 s each on one H100.", "HSE06 in our DFT code: both charges' relaxations, the points of both curves, and the searches for lower electronic states (156 atoms): 279 s on one H100.", "HSE06 relaxation of the perfect supercell, and band edges in the primitive cell, in our DFT code (156 atoms): 19 s on one H200.", "HSE06 electron–phonon couplings with the band edges in our DFT code (156 atoms): 174 s on one H100.", "DD-r²SCAN in our DFT code: both charges' relaxations, the points of both curves, and the searches for lower electronic states (156 atoms): 326 s on one H100.", "DD-r²SCAN relaxation of the perfect supercell, and band edges in the primitive cell, in our DFT code (156 atoms): 17 s on one H200.", "HISS in our DFT code: both charges' relaxations, the points of both curves, and the searches for lower electronic states (156 atoms): 319 s on one H100.", "HISS relaxation of the perfect supercell, and band edges in the primitive cell, in our DFT code (156 atoms): 28 s on one H200.", "r²SCAN in our DFT code: both charges' relaxations, the points of both curves, and the searches for lower electronic states (156 atoms): 1,087 s on 32 vCPUs (Intel Xeon 6975P-C).", "r²SCAN relaxation of the perfect supercell, and band edges in the primitive cell, in our DFT code (156 atoms): 12 s on one H200."]}